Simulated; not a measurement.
{"formula": "Cu2MgSe2", "space_group": "R-3m", "property": "lattice thermal conductivity", "of": {"temperature_K": 600}, "method": {"name": "the phonons' Boltzmann equation with three-phonon, four-phonon and isotope scattering, and wave-like tunnelling between branches, on forces from r²SCAN", "program": "The DFT code, phono3py 4.13 and FourPhonon 1.3, with our own scripts for the force constants", "known_error": "In our tests near 300 K, some in PBEsol, crystals that were too anharmonic for this method or had imaginary modes came out at 0.3 to 4 times the measured value."}, "notes": ["The crystal is taken as perfectly ordered, and any mixing of its elements on one kind of site, as in a solid solution, would usually lower the conductivity, and greatly if their masses differ widely.", "Wavevectors q are in the reciprocal axes of the conventional cell.", "The remaining notes are on the crystal's structure and ground state.", "r²SCAN puts Cu's and Ag's filled d levels too high, so such a compound's gap is typically 0.6 to 1.1 eV too narrow, and can close."], "caution": "Some of these results are doubtful; see the notes after them.", "values": {"conductivity_W_per_m_K": null}, "structure": {"cell": {"a": 3.939, "c": 20.081}, "sites": [["Cu", "6c", 0, 0, 0.135], ["Mg", "3a", 0, 0, 0], ["Se", "6c", 0, 0, 0.2557]], "relaxed_in": "r²SCAN", "starting_structure": "a calculated one from the Alexandria database"}, "ground_state": {"method": "r²SCAN", "program": "dft", "energy_above_hull_meV_per_atom": 71, "magnetic_order": "none"}, "notes_on_the_results": {"notes": ["The conductivity isn't settled, since in displacements as large as thermal motion's at 600 K the cubic forces are 35.9% of the harmonic ones, and we trust force constants of the lattice at rest only up to 30%. The fitted force constants give no imaginary phonon.", "Its phonons' widths are on average 43.4% of their frequencies, counting none as over 100%, where we trust this perturbation theory only up to 8%. The solution itself came to 0.46 W/(m K), as a mean over directions. That and the figures below may be far off, and count as no values. In our tests, crystals that were too anharmonic mostly came out at 0.4 to 0.9 times their measured conductivities, but CuI at 4 times. The force constants were fitted to the forces in 114 randomly displaced supercells, with Born charges found by perturbation theory with r²SCAN.", "By direction, the solution came to 0.40 W/(m K) in the plane of a and b, and 0.56 along c.", "The heat capacity is 2.28 MJ/(m³ K). In displacements as large as classical thermal motion's, the cubic forces are 36% of the harmonic ones. The strongest bonds set that figure, which says little of a loosely held atom. Over all the modes, most of which carry little heat, the phonons' widths are on average 43.4% of their frequencies. Four-phonon collisions make 33% of the scattering of those that carry the heat.", "Half of the heat is carried by phonons below 49 cm⁻¹, and nine tenths below 228, in a spectrum that reaches 345 and whose widest gap runs from 243 to 262. Half is carried by free paths of over 0.84 nm, in modes that hold 1.0% of the heat capacity. Half is carried by phonons that are faster than 2.2 km/s, and half by those that live longer than 0.44 ps. These medians follow whichever modes still carry the heat, so more scattering can raise them.", "By frequency, in steps of 50 cm⁻¹ from zero, the shares of the heat are 50, 18, 11, 6, 8 and 4%, with 4% above 300. By branch, counted from the lowest at each wavevector, the first 6 carry 10, 26, 22, 5, 6 and 1%, and the other 9 together 31%.", "These are the 8 modes with the largest shares of the heat on this mesh of 2,601 wavevectors, each with its number of equivalent wavevectors, its frequency, speed and lifetime, and their joint share: branch 3 at q = (0, 0, 1/3), ×2, 30 cm⁻¹, 5.4 km/s, 10.0 ps, 9.6%; branch 2 at q = (1/17, 0, 0), ×6, 13 cm⁻¹, 2.2 km/s, 16 ps, 7.3%; branch 3 at q = (1/17, 0, 0), ×6, 25 cm⁻¹, 4.1 km/s, 2.3 ps, 3.6%; branch 1 at q = (1/17, 0, 0), ×6, 12 cm⁻¹, 2.1 km/s, 8.6 ps, 3.5%; branch 2 at q = (1/17, 0, 1/3), ×6, 22 cm⁻¹, 2.9 km/s, 3.6 ps, 2.5%; branch 2 at q = (1/17, 1/17, 1/3), ×12, 30 cm⁻¹, 2.6 km/s, 2.3 ps, 2.0%; branch 3 at q = (1/17, 0, 1/3), ×6, 34 cm⁻¹, 4.4 km/s, 1.2 ps, 2.0%; branch 3 at q = (0, 1/17, 1/3), ×6, 36 cm⁻¹, 4.1 km/s, 1.1 ps, 1.5%. The modes nearest Γ also stand for the longer waves that the mesh misses, so their shares, and those of the lowest frequencies, depend on the mesh. The four-phonon rates are sampled at random, so the lifetime and share of a mode that is scattered mostly that way can be far off.", "It would be 27% higher without four-phonon scattering, the same with one isotope of each element, and the same by relaxation times, which treat every collision as resisting the flow. Tunnelling between modes gives 55% of it, or 0.25 W/(m K), which is left out of the shares of the heat above. Our own correction for the longest sound waves, which phono3py's mesh samples poorly, gives 6% of the conductivity. In grains of 100 nm, whose walls scatter every phonon, it is 0.44 W/(m K), or 96% as much. That includes 0.25 W/(m K) of tunnelling, which was calculated again with the walls' scattering added to the modes' widths. Of the heat in those grains, tunnelling aside, half is carried below 63 cm⁻¹ and nine tenths below 231, and the lowest three branches carry 54%. With tunnelling, the conductivity within such a grain is 0.39 W/(m K) along a, 0.39 along b and 0.53 along c. Tunnelling isn't calculated again for the mean values without four-phonon scattering and with one isotope of each element, but is held at 0.25 W/(m K).", "By the fitted force constants, the lowest optical mode at Γ is 57 cm⁻¹, moving the atoms mostly perpendicular to c, with 56% of its kinetic energy on Cu, 26% on Se and 18% on Mg; and the lowest mode of the waves that double the cell, at q = (0, 0, 3/2), is 30 cm⁻¹, moving the atoms mostly perpendicular to c, with 85% of its kinetic energy on Cu and 15% on Se. Under 40 cm⁻¹ the fit can be off by tens of cm⁻¹, and can hide a weak instability. A mode can be low because its atoms are heavy, so these shares needn't show which atom is held most loosely.", "At 600 K its phonons are strongly damped. Heat then also shifts their frequencies, which is left out, and can change the value by a third or more.", "A separate calculation of its harmonic spectrum, by frozen waves, found no imaginary mode at its own wavevectors."]}, "run_times": {"this_property": ["Drawing of randomly displaced supercells: 1 s on 4 vCPUs (AMD EPYC).", "r²SCAN single point, 94 runs: from 25 s (20 atoms, 18 k-points) to 84 s (25 atoms, 18 k-points) on 4 vCPUs (Intel Xeon), summing to 75 min.", "r²SCAN single point, 24 runs (30 atoms): from 9 s (18 k-points) to 42 s (3×3×3 k-mesh) on 16 vCPUs (Intel Xeon), summing to 7.3 min.", "r²SCAN DFPT permittivity and Born charges with their ground state (5 atoms, 500 k-points, further k-points of its own for the field's response): 63 s on 16 vCPUs (Intel Xeon).", "phono3py and FourPhonon, phonon Boltzmann transport with three-phonon scattering and randomly sampled four-phonon processes, after a fit of force constants to given forces (5 atoms, 2,601 three-phonon q-points): 2.6 min on 16 vCPUs (AMD EPYC).", "Together these used 7.9 vCPU-hours."]}}